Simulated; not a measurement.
{"formula": "Sc2MnFe3", "space_group": "P6_3/mmc", "property": "orbital make-up of the electronic states", "method": {"name": "r²SCAN, with Löwdin's projections of the states", "program": "our DFT code", "known_error": "In our tests on 61 crystals, our DFT code and VASP agreed within 0.05 eV on a centre and 1 point on a share nine times in ten, but another choice of orbitals often changes a share by 10 to 60% of itself, and typically moves a centre by 0.1 eV, or by 0.3 for an early metal's d and 0.7 for a metal's p."}, "notes": ["Our DFT code projects the states on free atoms' orbitals, made orthogonal by Löwdin's method, and our own script averages over energy, so counts and shares are approximate.", "A shell's centre is the mean energy of the middle 80% of its filled states, over all its element's atoms, and its marks are the means around their 10% and 90% points. Its count includes its share of the bonds, so a formally empty shell has one too.", "Energies are from the Fermi level, and states are counted down to −12 eV, or −17 for Sc 3d. A shell may have gaps between its marks, so its centre is a mean and needn't be a level. Weight in a distant band can pull a mark far out, and the centre too.", "Densities of states are of both spins, and are converged to about 5%, except beside narrow peaks and in dips. Those at the Fermi level are averaged over about 0.1 eV, so beside a steep edge they take in its tail.", "The rest of the states lies in shells that aren't named, such as most elements' outer s, or in no orbital, as between the atoms. Most metals' empty p shells aren't projected on, so their neighbours' counts and shares take in part of that weight.", "The d shell of Sc is wide enough to take in part of the neighbours' states, so its weight in the filled states and at the Fermi level can be too high.", "The remaining notes are on the crystal's structure and ground state.", "r²SCAN puts the magnetic metals Cr, Fe and Co too low in energy beside many of their compounds, so one that has been made can seem unstable, most of all where that element is among its competing phases.", "r²SCAN can give a metal moments that are too large, or that the real one lacks, and can choose the wrong order."], "caution": "The crystal's structure or ground state is in some doubt; see the notes after the results.", "structure": {"cell": {"a": 5.029, "c": 8.191}, "sites": [["Sc", "4f", "1/3", "2/3", 0.0655], ["Mn", "2a", 0, 0, 0], ["Fe", "6h", 0.8283, 0.6566, 0.25]], "relaxed_in": "r²SCAN", "starting_structure": "a calculated one from the Alexandria database"}, "values": {"filled_shells": {"Sc 3d": {"electrons_per_atom": 2.0, "centre_eV": -1.71, "lower_mark_eV": -3.9, "upper_mark_eV": -0.3}, "Mn 3d": {"electrons_per_atom": 5.7, "centre_eV": -2.68, "lower_mark_eV": -3.9, "upper_mark_eV": -0.9}, "Fe 3d": {"electrons_per_atom": 6.8, "centre_eV": -2.28, "lower_mark_eV": -3.9, "upper_mark_eV": -0.7}}, "states_at_the_fermi_level_per_eV_per_atom": 0.78, "mean_states_per_eV_per_atom_in_ranges_from_the_fermi_level": {"−1.5 to 0 eV": 1.12, "−0.3 to 0 eV": 0.59, "0 to 0.3 eV": 0.88, "0 to 1.5 eV": 0.95}, "shares_at_the_fermi_level_percent": {"Sc 3d": 34, "Fe 3d": 33, "Mn 3d": 12, "the rest": 20}, "states_at_the_fermi_level_per_eV_per_atom_of_its_element": {"Sc 3d": 0.8, "Mn 3d": 0.57, "Fe 3d": 0.51}}, "ground_state": {"method": "r²SCAN", "program": "our DFT code", "energy_above_hull_meV_per_atom": 73, "magnetic_order": "antiferromagnetic"}, "notes_on_the_results": {"notes": ["Within 1.5 eV of the Fermi level the density of states, per eV and atom and averaged over about 0.1 eV, is highest (1.70) at −0.95 eV. Within 1.5 eV of the Fermi level it is lowest (0.58) at −0.15 eV.", "The remaining notes are on the crystal's structure and ground state.", "In its magnetic order, a distortion shifts atoms by up to 0.03 Å, which is averaged out in the structure that is given."]}, "run_times": {"this_property": ["Our DFT code, r²SCAN single point with density of states (12 atoms, 320 k-points, 1,800-point k-mesh for the density of states, spin-polarised): 70 s on 16 vCPUs (AMD EPYC)."]}}